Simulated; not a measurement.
{"title": "Diffusion of Os through Mo₂C, by Mo vacancies", "series": ["Guests in Mo₂C, on the Mo site", "Os in conducting carbides, on a metal's site"], "method": "Plane-wave PAW DFT in our DFT code, in a neutral periodic cell of the ideal crystal, of fixed size, at 0 K, with no zero-point energy or spin–orbit coupling. The learned potential PET-OMat-S 1.0 proposed starting structures, and gives none of the values. r²SCAN relaxed them with quicker settings: a 2×2×2 k-mesh, a smearing of 0.2 eV, coarser grids, larger cores for a host's late metals, and plane waves that fade out around 390 eV. r²SCAN's energies are single points at those structures, on a 6×6×5 mesh (interpolated from a coarser one) with that cutoff at 570 eV and a search for lower electronic and magnetic states, and are extrapolated from a smearing of 0.1 eV to none. PBEsol, RPBE and optB86b-vdW gave single points on the coarse mesh, with spin only where r²SCAN has moments and with those structures stretched to each one's own lattice, and take r²SCAN's correction for the mesh.", "search": "The potential found 51 forms and tried 166 paths between them. r²SCAN then made 16 relaxations, screened the saddles that could matter by single points, and made 19 climbing-image elastic bands, from bent starts. No saddle's vibrations were calculated. The search allows one vacancy, within 5.6 Å of the guest, and at most one host atom on a wrong site, so it leaves out clusters of vacancies. This is diffusion through the perfect lattice, while in a real film grain boundaries are often much faster.", "definitions": "The migration barrier is the highest saddle of the lowest path found on which the guest can travel without end, over the defect's lowest form. The pair has to travel as a whole, so the vacancy must also get round the guest, or leave it and come back. A binding energy is positive where the two attract. The activation energies are the highest saddle over the lone guest on its site, with and without the cost of making the vacancy, and hold at low temperature while few guests are paired. But where a vacancy costs less than the binding energy, most guests on these sites are paired in equilibrium, so the one with equilibrium vacancies counts from the pair, and equals the migration barrier. Clusters aren't allowed for. A guest that prefers another sort of site has to pay that difference too. A removed host atom goes to a reservoir at either of two limits. Each is where the host meets that pure element (body-centred cubic Mo; diamond) or, if that comes first, where the other element's vacancies cost nothing. Each method has its own limits, which are named as in r²SCAN. These are outer bounds, which ignore antisites, the host's other compounds and any that the guest would form. A relaxation volume is by how much the defect would swell the crystal at a fixed shape (which the bulk modulus also assumes), and directions are on the conventional cell's three axes.", "known_errors": "Against measurements, the main method's activation energies with equilibrium vacancies, taken at a pure element's chemical potential or midway between the two and not at these records' narrower limits, were 51% off on average (2.25 eV, and at worst 101% too high, for Mo in MoSi₂) for 10 cases in TiC, ZrC, NbC, NiAl, MoSi₂, TiSi₂, CoSi₂ and TiN, and 9 were too high. That misses our mark for the values. The other functionals erred alike. The cell's size and the search's limits explain a part. The rest, which wasn't tested, is probably that real samples are off stoichiometry, and diffuse by clusters of defects or along boundaries. So diffusion in a real film may be many decades faster. The barrier wasn't checked apart from the other terms. In tests, a final mesh 1.6 times as dense moved 9 barriers by 0.01 eV on average (0.4% of their size, and 0.03 eV at most), and 21 vacancies' formation energies by 0.03 eV on average (1.4% of their size, and 0.13 eV at most). Cells of twice the size moved 14 barriers by 0.09 eV on average (3.0% of their size, and 0.39 eV at most), and 12 vacancies' formation energies by 0.07 eV on average (2.3% of their size, and 0.29 eV at most). VASP in our DFT code's place moved 7 barriers by 0.01 eV on average (0.3% of their size, and 0.02 eV at most), and 4 vacancies' formation energies by 0.01 eV on average (0.3% of their size, and 0.02 eV at most). The search can miss a lower path or form. Of 53 routes that a test searched again, twice as hard and with other potentials, 4 ended with a saddle or a resting form over 0.1 eV lower, and 2 with one that much higher, by up to 23% of the barrier. Binding energies are less sure in proportion. The denser mesh moved 7 of them by 0.03 eV on average (9% of their size, and 0.06 eV at most), and the larger cells moved 10 by 0.04 eV (10%, and 0.14 eV at most).", "host": {"name": "Mo₂C", "structure": "anti-α-PbO₂ type", "space_group": "Pbcn (60)", "r²SCAN lattice constants, Å": [4.725, 6.052, 5.209], "r²SCAN bulk modulus, GPa": 308, "supercell": "144 sites, at least 12.05 Å from their images", "formation energy, eV per atom": {"r²SCAN": -0.17, "PBEsol": -0.2, "RPBE": -0.18, "optB86b-vdW": -0.19}, "r²SCAN mean Bader charges, e": {"Mo": 0.8, "C": -1.61}, "r²SCAN chemical potentials, in eV from the pure elements'": {"Mo-rich": {"Mo": 0.0, "C": -0.51}, "C-rich": {"Mo": -0.25, "C": 0.0}}}, "values": {"migration barrier, eV": {"r²SCAN": 2.82, "PBEsol": 2.83, "RPBE": 2.74, "optB86b-vdW": 2.75}, "vacancy's formation energy, eV": {"against pure Mo": {"r²SCAN": 2.53, "PBEsol": 2.93, "RPBE": 2.46, "optB86b-vdW": 2.77}, "Mo-rich": {"r²SCAN": 2.53, "PBEsol": 2.93, "RPBE": 2.46, "optB86b-vdW": 2.77}, "C-rich": {"r²SCAN": 2.27, "PBEsol": 2.63, "RPBE": 2.19, "optB86b-vdW": 2.49}}, "activation energy with equilibrium vacancies, eV": {"Mo-rich": {"r²SCAN": 4.97, "PBEsol": 5.42, "RPBE": 4.86, "optB86b-vdW": 5.19}, "C-rich": {"r²SCAN": 4.72, "PBEsol": 5.12, "RPBE": 4.59, "optB86b-vdW": 4.91}}, "binding energy of the lowest pair, eV": {"r²SCAN": 0.37, "PBEsol": 0.34, "RPBE": 0.34, "optB86b-vdW": 0.33}, "activation energy at a fixed concentration of vacancies, eV": {"r²SCAN": 2.45, "PBEsol": 2.49, "RPBE": 2.4, "optB86b-vdW": 2.41}, "r²SCAN binding energy of a pair 4.72 Å apart, partly with the quicker settings, eV": 0.04, "the path's highest hop that moves the guest": {"in which": "the guest moves 2.89 Å", "its top over the lowest pair, eV": {"r²SCAN": 2.54, "PBEsol": 2.59, "RPBE": 2.49, "optB86b-vdW": 2.48}}, "directions": "That barrier is for travel within the (0 1 0) plane or any equivalent. A vacancy that goes further than 5.6 Å from the guest wasn't tried, and might open more directions at that barrier.", "migration barrier in all three dimensions (an upper bound), eV": {"r²SCAN": 2.91, "PBEsol": 3.04, "RPBE": 2.83, "optB86b-vdW": 2.89}, "agreement": "r²SCAN, PBEsol, RPBE and optB86b-vdW put the migration barrier from 2.74 to 2.83 eV, a spread of 3% of r²SCAN's value."}, "rates": {"about": "Each is log₁₀ of a rate in s⁻¹, as ν exp(−E/kT) with that functional's energy. ν is 3.8 THz, the frequency in a sine-shaped well of the limiting hop's r²SCAN height, length and mass. That leaves out the entropy and the number of equivalent hops, which can add two or more decades, and an error of 0.1 eV is 0.75 decades at 400 °C.", "one pair's passages over the highest saddle": {"100 °C": {"r²SCAN": -25.5, "PBEsol": -25.6, "RPBE": -24.4, "optB86b-vdW": -24.5}, "400 °C": {"r²SCAN": -8.5, "PBEsol": -8.6, "RPBE": -7.9, "optB86b-vdW": -8.0}, "800 °C": {"r²SCAN": -0.7, "PBEsol": -0.7, "RPBE": -0.3, "optB86b-vdW": -0.3}}}, "the lowest form, in r²SCAN": {"form": "The guest is on a site of Mo, 0.16 Å from its centre. Empty site: Mo (3.0 Å from the guest).", "guest's nearest atoms' distances, Å": {"C": [2.06, 2.06, 2.06]}, "guest's Bader charge, e": 0.01, "guest's Bader volume, Å³": 17.8, "guest's moment, μB": 0.0, "relaxation volume, Å³": -5.7, "atoms around the guest (x y z from it, Å)": "C -1.07 0.10 1.76; C 1.29 -1.40 -0.79; C -1.07 1.56 -0.81; Mo -2.27 -1.46 0.91; Mo -2.31 0.09 -1.72; Mo 0.07 -1.45 -2.52; Mo 0.07 -2.91 0.07; Mo -2.29 1.57 0.89; Mo 0.13 1.55 -2.50; Mo 2.44 0.16 -1.69; Mo 2.48 -1.41 0.92; Mo 0.09 -1.43 2.64; Mo 0.16 1.57 2.64; Mo 0.09 3.09 0.12"}, "the highest saddle, in r²SCAN": {"on a hop in which": "an atom of Mo moves 2.99 Å", "that atom's nearest atoms' distances, Å": {"C": [2.06, 2.2, 2.4, 2.46], "Mo": [2.53], "Os": [2.57]}, "guest's nearest atoms' distances, Å": {"C": [2.05, 2.06, 2.11], "Mo": [2.57]}, "guest's Bader charge, e": -0.08, "guest's Bader volume, Å³": 15.9, "guest's moment, μB": 0.0, "relaxation volume, Å³": -4.1, "atoms around the guest (x y z from it, Å)": "C -1.14 1.56 -0.69; C 1.35 -1.46 -0.53; C -0.80 -0.14 1.95; Mo 1.50 -1.03 1.82; Mo 0.07 -1.49 -2.33; Mo -2.32 0.04 -1.56; Mo 0.12 1.51 -2.37; Mo 2.41 0.06 -1.55; Mo -2.19 -1.49 1.10; Mo -2.26 1.47 1.09; Mo 0.12 -3.00 0.23; Mo 0.07 3.06 0.22; Mo 2.48 1.55 1.09; Mo 0.18 1.43 2.83; C -1.10 0.04 -3.27"}, "path": {"about": "Energies here are r²SCAN's with the quicker settings, over form A, which is the lowest with the final ones. These hops can be repeated without end, and each round advances the guest by 2.36 Å along [1 0 0] on average.", "forms": {"A": {"energy, eV": 0.0, "form": "The guest is on a site of Mo, 0.16 Å from its centre. Empty site: Mo (3.0 Å from the guest)."}, "B": {"energy, eV": 0.14, "form": "The guest is on a site of Mo, 0.03 Å from its centre. Empty site: Mo (4.2 Å from the guest)."}, "C": {"energy, eV": 0.23, "form": "The guest is on a site of Mo, 0.05 Å from its centre. Empty site: Mo (3.0 Å from the guest)."}, "D": {"energy, eV": 0.2, "form": "The guest is on a site of Mo, 0.09 Å from its centre. Empty site: Mo (2.9 Å from the guest)."}, "E": {"energy, eV": 0.17, "form": "The guest is on a site of Mo, 0.11 Å from its centre. Empty site: Mo (2.9 Å from the guest)."}}, "hops": [{"from": "B", "to": "C", "in which": "an atom of Mo moves 2.88 Å", "top, eV": 2.48}, {"from": "C", "to": "D", "in which": "an atom of Mo moves 2.84 Å", "top, eV": 2.6}, {"from": "D", "to": "E", "in which": "the guest moves 2.89 Å", "top, eV": 2.52}, {"from": "E", "to": "C", "in which": "an atom of Mo moves 2.99 Å", "top, eV": 2.78}, {"from": "C", "to": "B", "in which": "an atom of Mo moves 2.88 Å", "top, eV": 2.48}]}, "run_times": ["r²SCAN relaxation of the perfect supercell, in our DFT code (144 atoms): 133 s on 16 vCPUs (AMD EPYC).", "r²SCAN single points at the full cutoff, on the fine mesh with a search for lower electronic states, and on the coarse mesh, in our DFT code, 12 runs (143 to 144 atoms): 52 to 64 s each on one H100.", "single points in PBEsol, RPBE, optB86b-vdW, in our DFT code, 4 runs (143 to 144 atoms): 12 to 79 s each on one H100.", "relaxations of a reference crystal or molecule in each functional, in our DFT code, 8 runs (1 to 12 atoms): 9 to 58 s each on 8 vCPUs (AMD EPYC, Intel Xeon).", "a search for forms and paths with the learned potential PET-OMat-S 1.0, which only proposes structures (143 atoms): 1,658 s on 8 vCPUs (AMD EPYC).", "a stretch of the search for the lowest path, which is many r²SCAN relaxations and elastic bands, in our DFT code (143 atoms): 473 s on one H100.", "a search for single sites' forms with the learned potential PET-OMat-S 1.0, which only proposes structures, 2 runs (143 to 144 atoms): 74 to 343 s each on 4 vCPUs (AMD EPYC, Intel Xeon).", "r²SCAN relaxations of one site, in our DFT code, 2 runs (143 to 144 atoms): 572 to 1,645 s each on 8 vCPUs (AMD EPYC, AMD EPYC 9755)."]}